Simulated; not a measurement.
{"formula": "Hf2Ru3Si4", "space_group": "C2/c", "property": "Mössbauer parameters", "of": {"nucleus": "99Ru"}, "method": {"name": "r²SCAN", "program": "dft", "known_error": "In our tests its isomer shifts missed 11 measured ones by 0.06 mm/s on average, of a range of 1.9."}, "notes": ["The parameters are for atoms at rest. Velocities are for the γ ray of 89.4 keV. The coupling is eQVzz, for the excited level's tabulated quadrupole moment Q of +231 mb (Stone, IAEA, INDC(NDS)-0833, 2021). A site's number counts its element's sites in the structure's order.", "The isomer shift is against Ru metal, from the density at the nucleus by a straight line that is fitted to the measured shifts of 11 sites. Four of those are complex ions, which we calculated in salts of our own choice. We haven't compared this nucleus's calculated couplings with measured ones.", "Spin–orbit coupling is left out, which can move the gradients at and beside Hf. In our tests it moved some heavy elements' by next to nothing, and Bi's in Bi₂Se₃ by over half.", "Where the asymmetry is near 1, the signs and Vzz's axis say little."], "caution": "Some of these results are doubtful; see the notes after them.", "values": {"sites": {"Ru1": {"isomer_shift_mm_per_s": -0.27, "quadrupole_coupling_mm_per_s": 0.38, "Vzz_1e21_V_per_m2": 4.87, "asymmetry": 0.99}, "Ru2": {"isomer_shift_mm_per_s": -0.48, "quadrupole_coupling_mm_per_s": -0.17, "Vzz_1e21_V_per_m2": -2.2, "asymmetry": 0.82, "Vzz_axis": "at 53° to its shortest bond (to Si)"}, "Ru3": {"isomer_shift_mm_per_s": -0.29, "quadrupole_coupling_mm_per_s": 0.36, "Vzz_1e21_V_per_m2": 4.65, "asymmetry": 0.23, "Vzz_axis": "at 69° to its shortest bond (to Si)"}}, "mean_isomer_shift_mm_per_s": -0.35}, "structure": {"cell": {"a": 18.883, "b": 5.315, "c": 13.227, "beta": 127.57}, "sites": [["Hf", "8f", 0.0738, 0.1287, 0.1488], ["Hf", "8f", 0.1661, 0.3715, 0.8623], ["Ru", "8f", 0.0211, 0.388, 0.9157], ["Ru", "8f", 0.123, 0.143, 0.4328], ["Ru", "8f", 0.2379, 0.0873, 0.7198], ["Si", "4e", 0, 0.3725, 0.25], ["Si", "4e", 0, 0.8806, 0.25], ["Si", "8f", 0.1135, 0.3585, 0.6058], ["Si", "8f", 0.1706, 0.2443, 0.0646], ["Si", "8f", 0.2352, 0.1234, 0.3961]], "relaxed_in": "r²SCAN", "starting_structure": "a calculated one from the Materials Project"}, "ground_state": {"method": "r²SCAN", "program": "dft", "energy_above_hull_meV_per_atom": 0, "magnetic_order": "none"}, "notes_on_the_results": {"notes": ["At Ru1 the asymmetry is so near 1 that the quadrupole coupling and Vzz have no sign.", "By Löwdin's projections, Ru1's d orbitals hold 7.55 electrons, and dxy + dx²−y² − (dxz + dyz)/2 − dz² is −0.01, with z along the axis of Vzz; Ru2's d orbitals hold 7.52 electrons, and dxy + dx²−y² − (dxz + dyz)/2 − dz² is +0.02, with z along the axis of Vzz; Ru3's d orbitals hold 7.50 electrons, and dxy + dx²−y² − (dxz + dyz)/2 − dz² is 0.00, with z along the axis of Vzz. These counts move charge from anions to cations, so they compare only between sites with like neighbours, and to about 0.03 electron. A positive imbalance makes Vzz more positive, but uneven p orbitals, which aren't counted, often outweigh it."]}, "run_times": {"this_property": ["r²SCAN single point with electric field gradients, 2 runs (36 atoms): 37 s (120 k-points) and 64 s (225 k-points) on 16 vCPUs (AMD EPYC).", "r²SCAN single point (36 atoms, 200 k-points): 99 s on 16 vCPUs (AMD EPYC).", "Together these used 53 vCPU-minutes."]}}